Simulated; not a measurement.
{"formula": "Li4P2S6", "space_group": "P-3m1", "property": "point defect", "of": {"defect": "Cl on S's site", "site": ["S", "6i", 0.2253, 0.7747, 0.2392]}, "method": {"name": "DD-RSH-CAM supercell at one k-point, with the atoms held where r²SCAN left them after a search in PBEsol, and corrected for its size", "program": "VASP 6.6.1, with our DFT code for the band gap and the permittivities, and pydefect 0.10.1 for the correction", "known_error": "Seventeen donors' levels were 0.19 eV from measured ones on average, but the six deeper than 0.1 eV were 0.4 off and the worst 1.7."}, "notes": ["Charges from +1 to −1 were calculated, in a supercell of 72 atoms whose images lie 10.5 Å apart. There, at one mean-value k-point, away from Γ, VASP relaxed twelve defect structures with PBEsol, and then, with r²SCAN, the best at each charge that the defect held. A relaxation stops, often at its first step in the second functional, once it is predicted to gain under 4 meV more in the first or 8 meV in the second, and that gain is counted. One that runs out of steps may have up to 50 meV left. The size correction (after Kumagai and Oba) uses a static permittivity of 9.2 to 11.3 by axis. Of three sites it is on the one that is lowest at a charge of +1, by 0.01 and 0.02 eV in PBEsol. Its other charges were started only there, and on another site its levels may differ.", "Only the nearest neighbours are listed, so longer bonds may be left out.", "The remaining notes are on the crystal's structure and ground state.", "The gap in r²SCAN is typically 20 to 30% too narrow, by our tests."], "caution": "Some of these results are doubtful; see the notes after them.", "values": {"host_band_gap_eV": 4.42, "stable_charges": [1, 0, -1], "transition_levels": [{"charges": "+1/0", "above_valence_band_eV": 2.31, "below_conduction_band_eV": 2.11}, {"charges": "0/-1", "above_valence_band_eV": 2.33, "below_conduction_band_eV": 2.09}]}, "structure": {"cell": {"a": 10.541, "c": 6.608}, "sites": [["Li", "6g", 0.3331, 0, 0], ["Li", "6h", 0.3335, 0, 0.5], ["P", "2c", 0, 0, 0.3302], ["P", "2d", "1/3", "2/3", 0.1654], ["P", "2d", "1/3", "2/3", 0.8239], ["S", "6i", 0.1082, 0.8918, 0.7412], ["S", "6i", 0.2253, 0.7747, 0.2392], ["S", "6i", 0.4416, 0.5584, 0.7534]], "relaxed_in": "r²SCAN", "starting_structure": "a calculated one from the Materials Cloud three-dimensional crystals database, as copied in the data set Massive Atomic Diversity"}, "ground_state": {"method": "r²SCAN", "program": "our DFT code", "energy_above_hull_meV_per_atom": 0, "magnetic_order": "none"}, "notes_on_the_results": {"notes": ["VASP then ran DD-RSH-CAM on three of the defect's structures and on the perfect cell, with the atoms held. Those are the states that were stable in r²SCAN or might become so, and the hybrid hasn't tested any other charge. The valence-band top is the perfect cell's highest level, moved by r²SCAN's step from its k-point to the true top, and the gap of 4.4 eV is DD-RSH-CAM's by our DFT code. DD-RSH-CAM's share of exact exchange falls from 100% at short range to 20% at long range, which is the inverse of the crystal's electronic permittivity, and is half way between at 0.4 Å.", "As the Fermi level rises through the gap, the defect's charge goes from +1 to 0, then −1. (+1/0) lies 2.31 eV above the valence-band top and 2.11 eV below the conduction-band bottom. (0/−1) lies 2.33 eV above the valence-band top and 2.09 eV below the conduction-band bottom.", "Counting from the valence-band top, the study from r²SCAN's energies, in HSE06's gap of 3.7 eV, has (+1/0) at 1.78 eV; (0/−1) at 2.04 eV. That puts (+1/0) 1.94 eV and (0/−1) 1.68 eV below HSE06's conduction-band bottom.", "At a charge of +1, it has 1 P at 2.15 Å, where S had 1 P at 2.03 Å. At a charge of 0, with one unpaired electron and 63% of the atoms' spin on one P and one Cl, it has 4 Li at 2.49 Å and 1 P at 2.71 Å, where S had 1 P at 2.03 Å and 4 Li at 2.59 to 2.68 Å, and lies 0.4 Å off the site. At a charge of −1, it has 4 Li at 2.36 to 2.42 Å, where S had 1 P at 2.03 Å and 1 Li at 2.59 Å (of which 1 P is now 2.90 Å away), and lies 0.7 Å off the site.", "The charge 0 is stable by only 0.01 eV, which is within this method's error, so it may not be stable at all.", "The remaining notes are on the crystal's structure and ground state.", "Learned potentials relaxed some other structures of this formula and put them higher, and DFT didn't calculate them, so one may still be lower."]}, "run_times": {"this_property": ["Our DFT code, r²SCAN DFPT permittivity and Born charges with their ground state (36 atoms, 18 k-points, further k-points of its own for the field's response): 36 s on 16 vCPUs (AMD EPYC).", "Our DFT code, RPA@r²SCAN dielectric matrix at one q-point with its ground state (36 atoms, 2 k-points, 2,653 empty bands, 100 eV screening cutoff): 5.5 min on 16 vCPUs (Intel Xeon).", "Our DFT code, DD-RSH-CAM single point (36 atoms, 9 k-points): 69 s on 16 vCPUs (Intel Xeon).", "Our DFT code, DD-RSH-CAM's screened stand-in single point with band energies (36 atoms, 9 k-points, bands at 2 k-points): 2.0 min on 16 vCPUs (Intel Xeon).", "Our DFT code, r²SCAN single point (36 atoms, 18 k-points): 13 s on 4 vCPUs (Intel Xeon).", "Our DFT code, HSE06 single point with band energies (36 atoms, 9 k-points, bands at 2 k-points): 2.0 min on 16 vCPUs (Intel Xeon).", "Our DFT code, r²SCAN single point with band energies (36 atoms, 36 k-points, bands at 4 k-points): 13 s on 16 vCPUs (AMD EPYC).", "Our DFT code, r²SCAN DFPT Γ-point phonons, permittivity and Born charges with their ground state (36 atoms, 18 k-points, further k-points of its own for the field's response): 63 s on 16 vCPUs (Intel Xeon).", "pydefect, finite-size charge corrections, 13 runs: 2 to 3 s each on 4 vCPUs (AMD EPYC), summing to 32 s.", "Its runs, timed or not, include those on the perfect crystal, and the semilocal search for the defect's structures."]}}